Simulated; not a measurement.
{"formula": "Co5IrTe12", "space_group": "C2/m", "property": "Mössbauer parameters", "of": {"nucleus": "193Ir"}, "method": {"name": "r²SCAN+rVV10", "program": "dft", "known_error": "These runs use's own PAW data, which differ from the ground state's."}, "notes": ["Spin–orbit coupling is left out, which can move the gradients at and beside Ir and Te. In our tests it moved some heavy elements' by next to nothing, and Bi's in Bi₂Se₃ by over half."], "caution": "Some of these results are doubtful; see the notes after them.", "values": {"sites": {"Ir": {"isomer_shift_mm_per_s": -0.33, "quadrupole_splitting_mm_per_s": 0.11}}}, "structure": {"cell": {"a": 6.486, "b": 11.212, "c": 11.79, "beta": 100.58}, "sites": [["Co", "2a", 0, 0, 0], ["Co", "4g", 0, 0.3324, 0], ["Co", "4h", 0, 0.1668, 0.5], ["Ir", "2d", 0, 0.5, 0.5], ["Te", "4i", 0.1145, 0, 0.3804], ["Te", "4i", 0.2951, 0, 0.8853], ["Te", "8j", 0.1333, 0.3272, 0.3803], ["Te", "8j", 0.2059, 0.1664, 0.1155]], "relaxed_in": "r²SCAN+rVV10", "starting_structure": "a calculated one from the Alexandria database"}, "ground_state": {"method": "r²SCAN+rVV10", "program": "dft", "energy_above_hull_meV_per_atom": 45, "magnetic_order": "none"}, "notes_on_the_results": {"notes": ["The parameters are for atoms at rest. Velocities are for the γ ray of 73 keV. The splitting has the sign of eQVzz, for the ground level's tabulated quadrupole moment Q of +751 mb (Stone, IAEA, INDC(NDS)-0833, 2021).", "At Ir, a coarser mesh of k-points changes the quadrupole splitting by 0.06 mm/s.", "So its gradient, in 10²¹ V/m², isn't given as a value: Vzz = +0.70 at 58° to its shortest bond (to Te) and η = 0.08.", "By Löwdin's projections in the DFT code, Ir's d orbitals hold 8.14 electrons, and dxy + dx²−y² − (dxz + dyz)/2 − dz² is +0.01, with z along the axis of Vzz. These counts move charge from anions to cations, so they compare only between sites with like neighbours, and to about 0.03 electron. A positive imbalance makes Vzz more positive, but uneven p orbitals, which aren't counted, often outweigh it.", "The isomer shift is against Ir metal, from the density at the nucleus by a straight line that is fitted to the measured shifts of 7 sites. So few sites make the known error itself unsure, and five of them are complex ions, which we calculated in salts of our own choice."]}, "run_times": {"this_property": ["r²SCAN+rVV10 single point with electric field gradients (18 atoms, 480 k-points): 91 s on 16 vCPUs (Intel Xeon).", "r²SCAN+rVV10 single point with electric field gradients on a coarser k-mesh as a check (18 atoms, 252 k-points): 49 s on 16 vCPUs (Intel Xeon).", "r²SCAN+rVV10 single point (18 atoms, 252 k-points): 54 s on 16 vCPUs (AMD EPYC).", "Together these used 52 vCPU-minutes."]}}